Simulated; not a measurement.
{"formula": "(H3O)CdCl3", "space_group": "Pnma", "property": "orbital make-up of the electronic states", "method": {"name": "r²SCAN+rVV10, with Löwdin's projections of the states", "program": "our DFT code", "known_error": "In our tests on 61 crystals, our DFT code and VASP agreed within 0.05 eV on a centre and 1 point on a share nine times in ten, but another choice of orbitals often changes a share by 10 to 60% of itself, and typically moves a centre by 0.1 eV, or by 0.3 for an early metal's d and 0.7 for a metal's p."}, "notes": ["Our DFT code projects the states on free atoms' orbitals, made orthogonal by Löwdin's method, and our own script averages over energy, so counts and shares are approximate.", "A shell's centre is the mean energy of the middle 80% of its filled states, over all its element's atoms, and its marks are the means around their 10% and 90% points. Its count includes its share of the bonds, so a formally empty shell has one too.", "What a shell has below the lowest energy that is counted, as in the 2s bands of N, O and F, is left out, so its count can be short.", "In our tests against measurement (in arXiv:1505.05245 and arXiv:2007.11150), r²SCAN put the d states of Zn and Cd 1.6 to 3.2 eV too high.", "Energies are from the valence-band top, and states are counted down to −12 eV, or −17 for Cd 4d. A shell may have gaps between its marks, so its centre is a mean and needn't be a level. Weight in a distant band can pull a mark far out, and the centre too.", "The shares of the highest filled and the lowest empty state are means over any states that are degenerate with them. Those within 0.3 eV can differ, since a flatter band nearby can outweigh that state.", "The remaining notes are on the crystal's structure and ground state.", "The gap in r²SCAN+rVV10 is typically 20 to 30% too narrow, by our tests."], "caution": "Some of these results are doubtful; see the notes after them.", "values": {"filled_shells": {"Cd 4d": {"electrons_per_atom": 10.0, "centre_eV": -6.47, "lower_mark_eV": -6.7, "upper_mark_eV": -6.0}, "O 2p": {"electrons_per_atom": 4.8, "centre_eV": -6.98, "lower_mark_eV": -8.8, "upper_mark_eV": -3.2}, "H 1s": {"electrons_per_atom": 0.4, "centre_eV": -8.31, "lower_mark_eV": -8.8, "upper_mark_eV": -3.7}, "Cl 3p": {"electrons_per_atom": 5.6, "centre_eV": -1.36, "lower_mark_eV": -3.2, "upper_mark_eV": -0.4}}, "shares_within_0.3_eV_of_the_valence_band_top_percent": {"Cl 3p": 96, "Cd 4d": 3, "the rest": 1}, "shares_within_0.3_eV_of_the_conduction_band_bottom_percent": {"Cl 3p": 14, "H 1s": 9, "O 2p": 1, "the rest": 76}, "shares_of_the_highest_filled_state_percent": {"Cl 3p": 97, "Cd 4d": 2, "the rest": 1}, "shares_of_the_lowest_empty_state_percent": {"Cl 3p": 11, "H 1s": 11, "the rest": 77}}, "structure": {"cell": {"a": 8.803, "b": 4.044, "c": 14.829}, "sites": [["Cd", "4c", 0.2025, 0.25, 0.026], ["O", "4c", 0.4505, 0.25, 0.799], ["H", "4c", 0.4374, 0.25, 0.7321], ["H", "8d", 0.0197, 0.0546, 0.6883], ["Cl", "4c", -0.0153, 0.25, 0.9031], ["Cl", "4c", 0.1566, 0.25, 0.4635], ["Cl", "4c", 0.3108, 0.25, 0.1891]], "relaxed_in": "r²SCAN+rVV10", "starting_structure": "a calculated one from the Materials Project"}, "ground_state": {"method": "r²SCAN+rVV10", "program": "our DFT code", "energy_above_hull_meV_per_atom": 26, "magnetic_order": "none"}, "notes_on_the_results": {"notes": ["The rest of the states lies in shells that aren't named, such as most elements' outer s, or in no orbital, as between the atoms. At the conduction-band bottom it is so large that the named shells are a poor description. Most metals' empty p shells aren't projected on, so their neighbours' counts and shares take in part of that weight.", "The remaining notes are on the crystal's structure and ground state.", "The crystal's relaxation moved far from the starting structure."]}, "run_times": {"this_property": ["Our DFT code, r²SCAN+rVV10 single point with density of states (32 atoms, 54 k-points, 392-point k-mesh for the density of states): 87 s on 16 vCPUs (AMD EPYC)."]}}